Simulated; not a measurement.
{"formula": "Sr10Al2ClF25", "space_group": "Fd-3m", "property": "effective masses", "method": {"name": "r²SCAN without spin–orbit coupling or phonons, as the bare bands' conductivity masses, averaged over each edge's carriers at 300 K", "program": "The DFT code and BoltzTraP2 26.3.1", "known_error": "We have no test on bands as narrow as its holes', whose masses depend strongly on the functional, and whose real carriers often hop as small polarons, while in our tests the electrons' masses of 12 semiconductors were 8% off HSE06's."}, "notes": ["The distance to the next band is the least at one k-point, among the states within 0.1 eV of the edge.", "A density-of-states mass gives the effective density of states at 300 K, and can lie under the conductivity mass where a band isn't parabolic.", "Spin–orbit coupling splits a degenerate valence top, and in our tests on nine cubic crystals made the holes' density-of-states mass 1.8 times lighter.", "Values are capped at 50 mₑ. A heavier mass is only rough, and the interpolation's noise can make it far too light.", "The remaining notes are on the crystal's structure and ground state.", "The gap of a halide in r²SCAN is typically 25 to 35% too narrow, by our tests."], "caution": "Some of these results are doubtful; see the notes after them.", "values": {"electron_mass_mₑ": 0.51, "electron_density_of_states_mass_mₑ": 0.51, "effective_density_of_conduction_states_at_300_K_per_cm3": 9e+18, "conduction_bottom_at": "Γ", "distance_to_the_next_conduction_band_eV": 1.17, "hole_mass_mₑ": "over 50", "hole_density_of_states_mass_mₑ": 39, "effective_density_of_valence_states_at_300_K_per_cm3": 6.1e+21, "valence_top_at": "X", "distance_to_the_next_valence_band_eV": 0.0}, "structure": {"origin_choice": 2, "cell": {"a": 16.38}, "sites": [["Sr", "32e", 0.2104, 0.2104, 0.2104], ["Sr", "48f", 0.4303, 0.125, 0.125], ["Al", "16c", 0, 0, 0], ["Cl", "8b", 0.375, 0.375, 0.375], ["F", "8a", 0.125, 0.125, 0.125], ["F", "96g", 0.0219, 0.0219, 0.3573], ["F", "96g", 0.0723, 0.0723, 0.9625]], "relaxed_in": "r²SCAN", "starting_structure": "a measured one from the Crystallography Open Database"}, "ground_state": {"method": "r²SCAN", "program": "dft", "energy_above_hull_meV_per_atom": 0, "magnetic_order": "none"}, "notes_on_the_results": {"notes": ["The valence band comes within 0.02 eV of its top at Γ too.", "Holes, whose edge lies at X: 200 mₑ in all directions. Their band comes within 0.02 eV of that edge at Γ, where the gap counts as direct. Their density-of-states mass, with all bands and valleys, is 39.1 mₑ. Two bands meet at the edge, to within 5 meV.", "A check of the slopes at some points suggests that the interpolation makes the holes about 11% too light."]}, "run_times": {"this_property": ["r²SCAN single point with band energies, 7 runs (76 atoms, 2×2×2 k-mesh): from 18 s (bands at 8 k-points) to 6.0 min (bands at 160 k-points) on 16 vCPUs, summing to 21 min.", "r²SCAN single point with band energies (76 atoms, 2×2×2 k-mesh, bands at 1 k-point): 35 s on 4 vCPUs (Intel Xeon).", "BoltzTraP2, band interpolation and Boltzmann transport (76 atoms, 7 bands, 53 irreducible k-points): 3 s on 4 vCPUs (AMD EPYC).", "Together these used 5.7 vCPU-hours."]}}